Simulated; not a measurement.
{"formula": "LaAs2P3", "space_group": "P2_1/m", "property": "point defect", "of": {"defect": "Ge on P's site", "site": ["P", "4f", 0.3841, 0.593, 0.0219]}, "method": {"name": "r²SCAN supercell at one k-point, searched from several starting structures in PBEsol, corrected for its size, and set against HSE06's band edges", "program": "VASP 6.6.1, with our DFT code for the band edges and the permittivity, and pydefect 0.10.1 for the correction", "known_error": "Twenty-four acceptors' levels were 0.26 eV from measured ones on average, and mostly too deep; formation energies were 0.5 eV off for Schottky and Frenkel pairs, nearly all in halides, and a like calculation of neutral oxygen vacancies was 0.8 eV off; those tests had no host whose gap r²SCAN closes."}, "notes": ["Charges from +1 to −3 were calculated, in a supercell of 48 atoms whose images lie 9.9 Å apart. There, at one mean-value k-point, away from Γ, VASP relaxed 16 defect structures with PBEsol, and then, with r²SCAN, the best at each charge that the defect held. A relaxation stops, often at its first step in the second functional, once it is predicted to gain under 4 meV more in the first or 8 meV in the second, and that gain is counted. One that runs out of steps may have up to 50 meV left. The size correction (after Kumagai and Oba) uses a static permittivity of 15 to 20 by axis, from our DFT code's perturbation theory with r²SCAN. That functional gives this crystal next to no gap, so the permittivity is a rough one, from a coarse k-mesh that avoids the points of high symmetry, and with the response to a field in HSE06. Of two sites it is on the one that is lowest at a charge of −1, by 0.78 eV in PBEsol. Its other charges were started only there, and on another site its levels may differ."], "caution": "Some of these results are doubtful; see the notes after them.", "structure": {"cell": {"a": 4.967, "b": 9.854, "c": 5.771, "beta": 107.26}, "sites": [["La", "2e", 0.0807, 0.25, 0.3861], ["As", "4f", 0.2785, 0.5517, 0.3778], ["P", "2e", 0.2837, 0.25, 0.9325], ["P", "4f", 0.3841, 0.593, 0.0219]], "relaxed_in": "r²SCAN", "starting_structure": "a calculated one, made by putting other elements into a structure from the Materials Project or the Crystallography Open Database and relaxing it with the learned potential PET-OMat"}, "values": {"host_band_gap_eV": 0.09, "stable_charges": [0, -1], "transition_levels": [{"charges": "0/-1", "above_valence_band_eV": 0.02, "below_conduction_band_eV": 0.07, "kind": "shallow acceptor"}], "formation_energy_with_fermi_level_at_valence_band_top_eV": {"0": 0.22, "-1": 0.24}, "formation_energy_with_fermi_level_in_mid_gap_eV": 0.2, "growth_for_these_energies": {"favours_the_defect": "most", "chemical_potentials_from_elements_at_0_K_eV": {"Ge": -0.19, "P": -0.09}, "in_equilibrium_with": ["the phases into which the crystal would decompose, in its place", "elemental As", "solid LaAs₂ from the Materials Project", "solid LaP₅ from the Materials Project", "solid GeAs₂ from the Materials Project"]}}, "ground_state": {"method": "r²SCAN", "program": "our DFT code", "energy_above_hull_meV_per_atom": 11, "magnetic_order": "none"}, "notes_on_the_results": {"notes": ["Aligned by the mean electrostatic potential, HSE06's valence-band top lies 0.10 eV below r²SCAN's, and its conduction-band bottom 0.08 eV above r²SCAN's, whose bands overlap by 0.09 eV with the supercell's settings. Since its bands meet or nearly do, r²SCAN's edges needn't be the same states as HSE06's, so whatever rests on them is rough. Unless it is said below, a deep level stays put while those edges move, so its depth changes by that edge's shift.", "The level (0/−1) is shallow: no deeper state of its hole was found by a search that began in PBEsol, and a hydrogen-like model with a calculated band mass of 0.45 free-electron masses binds it by roughly 0.019 eV.", "At a charge of −1, it has 2 P at 2.36 to 2.42 Å and 1 As at 2.44 Å, where P had 2 P at 2.22 Å and 1 As at 2.30 Å.", "These energies put the crystal 11 meV per atom above its competing phases of other formulas, which is within the functional's error, so it is taken as level with them, which narrows the chemical potentials' range or fixes them.", "Much of the conduction-band bottom lies on La, whose 4f levels r²SCAN misplaces, so the defect's levels are less sure than usual.", "With the Fermi level at the valence-band top, the formation energy is 1.49 eV at a charge of −3. By these runs that charge is never stable, and in a larger cell the defect may not keep it.", "The level (0/−1) lies so near the conduction-band bottom that the charge −1 may not be stable. With so narrow a gap in r²SCAN the bands are far from parabolic, so the band mass is rough, and so is a shallow level's depth. Only the nearest neighbours are listed, so longer bonds may be left out.", "The remaining notes are on the crystal's structure and ground state.", "The ground state's bands, in r²SCAN, touch or overlap only slightly, and that functional can close a real gap."]}, "run_times": {"this_property": ["Our DFT code, r²SCAN single point (12 atoms, 40 k-points): 13 s on 4 vCPUs (Intel Xeon Platinum 8259CL).", "Our DFT code, HSE06 single point with band energies, 2 runs (12 atoms, 72 k-points): 3.0 min (bands at 5 k-points) and 4.8 min (bands at 4 k-points) on 16 vCPUs (AMD EPYC).", "Our DFT code, r²SCAN single point with band energies (12 atoms, 90 k-points, bands at 4 k-points): 10 s on 4 vCPUs (AMD EPYC 9R45).", "Our DFT code, r²SCAN DFPT permittivity and Born charges with their ground state (12 atoms, 40 k-points): 28 min on 4 vCPUs (Intel Xeon Platinum 8259CL).", "Our DFT code, HSE06 DFPT permittivity and Born charges with their ground state (12 atoms, 40 k-points): 54 min on 32 vCPUs (Intel Xeon).", "Our DFT code, r²SCAN DFPT Γ-point phonons with their ground state (12 atoms, 40 k-points): 45 min on 4 vCPUs (Intel Xeon 6975P-C).", "pydefect, finite-size charge corrections, 16 runs: 2 to 3 s each on 4 vCPUs (AMD EPYC), summing to 44 s.", "Its runs, timed or not, include those on the perfect crystal, and any on an element, but not those behind its hull of competing phases."]}}